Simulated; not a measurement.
{"formula": "Y2Cu4Ge3Si", "space_group": "P-4m2", "property": "band gap", "method": {"name": "HSE06, without phonons or spin–orbit coupling", "program": "dft", "known_error": "In our tests HSE06 closed several narrow gaps, of up to 0.3 eV, and an optical one of 0.75 eV. A zero can also be false where the real crystal has a lower symmetry."}, "structure": {"cell": {"a": 4.057, "c": 10.003}, "sites": [["Y", "2g", 0, 0.5, 0.2488], ["Cu", "1a", 0, 0, 0], ["Cu", "1b", 0.5, 0.5, 0], ["Cu", "2g", 0, 0.5, 0.6297], ["Ge", "1c", 0.5, 0.5, 0.5], ["Ge", "2g", 0, 0.5, 0.8658], ["Si", "1d", 0, 0, 0.5]], "relaxed_in": "r²SCAN", "starting_structure": "a calculated one from the Alexandria database"}, "values": {"band_gap_eV": 0.0}, "ground_state": {"method": "r²SCAN", "program": "dft", "energy_above_hull_meV_per_atom": 61, "band_gap_eV": 0.0, "magnetic_order": "none"}, "run_times": {"this_property": ["HSE06 single point with band energies (10 atoms, 147 k-points, bands at 10 k-points): 58 s on 16 vCPUs (Intel Xeon)."]}}